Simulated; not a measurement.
{"formula": "KTl2RuCl6", "space_group": "Pmmn", "property": "orbital make-up of the electronic states", "method": {"name": "r²SCAN+rVV10, with Löwdin's projections of the states", "program": "our DFT code", "known_error": "In our tests on 61 crystals, our DFT code and VASP agreed within 0.05 eV on a centre and 1 point on a share nine times in ten, but another choice of orbitals often changes a share by 10 to 60% of itself, and typically moves a centre by 0.1 eV, or by 0.3 for an early metal's d and 0.7 for a metal's p."}, "notes": ["Our DFT code projects the states on free atoms' orbitals, made orthogonal by Löwdin's method, and our own script averages over energy, so counts and shares are approximate.", "A shell's centre is the mean energy of the middle 80% of its filled states, over all its element's atoms, and its marks are the means around their 10% and 90% points. Its count includes its share of the bonds, so a formally empty shell has one too.", "Energies are from the valence-band top, and states are counted down to −12 eV, or −17 for K 3p, Tl 6s, Tl 6p and Cl 3p. A shell may have gaps between its marks, so its centre is a mean and needn't be a level. Weight in a distant band can pull a mark far out, and the centre too.", "The shares of the highest filled and the lowest empty state are means over any states that are degenerate with them. Those within 0.3 eV can differ, since a flatter band nearby can outweigh that state.", "The rest of the states lies in shells that aren't named, such as most elements' outer s, or in no orbital, as between the atoms. Most metals' empty p shells aren't projected on, so their neighbours' counts and shares take in part of that weight.", "These states are calculated without spin–orbit coupling, which would split Tl 6p.", "The remaining notes are on the crystal's structure and ground state.", "Without a U, the gap in r²SCAN+rVV10 of a compound with moments on an open d shell can be several times too narrow.", "The magnetic orders were compared without spin–orbit coupling, which is strong on Ru, and can change which is lowest.", "r²SCAN+rVV10 can choose the wrong magnetic order, or give one to a crystal that really has none."], "caution": "The crystal's structure or ground state is in some doubt; see the notes after the results.", "structure": {"origin_choice": 2, "cell": {"a": 6.938, "b": 10.356, "c": 8.203}, "sites": [["K", "2a", 0.25, 0.25, 0.1858], ["Tl", "4e", 0.25, 0.0435, 0.6832], ["Ru", "2b", 0.25, 0.75, 0.3041], ["Cl", "4e", 0.25, 0.523, 0.306], ["Cl", "4f", 0.5093, 0.25, 0.8981], ["Cl", "4f", 0.509, 0.25, 0.49]], "relaxed_in": "r²SCAN+rVV10", "starting_structure": "a calculated one from the Alexandria database"}, "values": {"filled_shells": {"K 3p": {"electrons_per_atom": 6.0, "centre_eV": -13.26, "lower_mark_eV": -13.3, "upper_mark_eV": -13.2}, "Tl 6s": {"electrons_per_atom": 1.9, "centre_eV": -4.24, "lower_mark_eV": -5.7, "upper_mark_eV": -1.9}, "Tl 6p": {"electrons_per_atom": 0.7, "centre_eV": null, "lower_mark_eV": null, "upper_mark_eV": -1.3}, "Ru 4d": {"electrons_per_atom": 6.5, "centre_eV": -2.35, "lower_mark_eV": -5.1, "upper_mark_eV": -0.1}, "Cl 3p": {"electrons_per_atom": 5.4, "centre_eV": -3.22, "lower_mark_eV": -5.1, "upper_mark_eV": -1.8}}, "shares_within_0.3_eV_of_the_valence_band_top_percent": {"Ru 4d": 70, "Cl 3p": 26, "Tl 6p": 2, "Tl 6s": 1, "the rest": 2}, "shares_within_0.3_eV_of_the_conduction_band_bottom_percent": {"Ru 4d": 76, "Cl 3p": 19, "Tl 6p": 2, "Tl 6s": 1, "the rest": 2}, "shares_of_the_highest_filled_state_percent": {"Ru 4d": 70, "Cl 3p": 28, "Tl 6s": 1, "the rest": 1}, "shares_of_the_lowest_empty_state_percent": {"Ru 4d": 78, "Cl 3p": 16, "Tl 6p": 4, "the rest": 2}}, "ground_state": {"method": "r²SCAN+rVV10", "program": "our DFT code", "energy_above_hull_meV_per_atom": 52, "magnetic_order": "antiferromagnetic"}, "notes_on_the_results": {"notes": ["Part of Tl 6p lies far down, among the s bands, which pull its lower mark down to −15.7 eV, and can pull its centre too, which comes out at −5.51 eV, so neither is given as a value.", "The highest energy at which K 3p holds most of the states is −13.21 eV, and the next band begins 2.40 eV above that.", "The remaining notes are on the crystal's structure and ground state.", "The ground state's band edges weren't searched for again with spin–orbit coupling, so its gap with that may be too wide."]}, "run_times": {"this_property": ["Our DFT code, r²SCAN+rVV10 single point with density of states (40 atoms, 3×3×3 k-mesh, 6×6×6 k-mesh for the density of states, spin-polarised): 6.2 min on 16 vCPUs (Intel Xeon)."]}}